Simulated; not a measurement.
{"formula": "LiTl3Sb2Se6", "space_group": "C2/m", "property": "optical response and colour of a metal", "method": {"name": "r²SCAN+rVV10", "program": "dft", "known_error": "In our tests on 21 metals, its reflectance near 633 nm missed the measured one by 4 percentage points in the median, but by 19 to 28 in copper, TiN and AuAl₂, and in an earlier test by 38 in VN."}, "notes": ["The spectrum is that of independent particles, without local fields or spin–orbit coupling. The free electrons' damping isn't calculated, but taken as 0.1 eV. The transitions between bands are smeared by 0.1 eV, and their lifetimes, which would smooth peaks and dips, are left out.", "A reflectance is a flat surface's at normal incidence, and the colour is that of its mirror reflection in daylight. They and ε are means over polarisations. The film is free-standing and has that mean ε, and the sunlight is AM1.5G. The sphere is far smaller than the wavelength, and a value for a range is a mean over photon energy.", "The lowest plasmon is taken as the first energy at which ε₁ rises through zero with an ε₂ under 2, or under 5 if that zero is sharp. The strongest peak of energy loss can lie far higher. Over 8 eV ε₁ often grazes zero, so the plasmon can be many eV wide, and another zero could have counted. Its energy hasn't been tested against measurement."], "values": {"unscreened_plasma_energy_of_free_electrons_eV": 2.73, "least_unscreened_plasma_energy_over_polarisations_eV": 2.27, "polarisation_of_plasmon_and_onset": "in the direction in which the crystal conducts best", "lowest_plasmon_eV": 14.95, "interband_onset_eV": null, "reflectance_percent": {"450 nm": 49, "550 nm": 49, "633 nm": 44, "650 nm": 43}, "permittivity_at_633_nm": {"ε1": 16, "ε2": 14}, "interband_ε2": {"0.5 eV": 36, "0.75 eV": 13, "1 eV": 5.3, "1.25 eV": 4.9, "1.5 eV": 8.9, "2 eV": 15, "3 eV": 18, "5 eV": 4.9}, "colour_CIELAB": {"L*": 75, "a*": -3, "b*": -1, "C*": 3}, "sunlight_absorbed_by_an_opaque_piece_percent": 54, "daylight_through_a_10_nm_film_percent": 22, "width_of_hyperbolic_range_eV": 0.0, "absorption_of_a_small_sphere_in_water_um2_per_um3": {"400 to 700 nm": 10, "700 to 1350 nm": 5.9}, "mean_interband_ε2_from_800_to_2500_nm": 11}, "structure": {"cell": {"a": 7.073, "b": 12.307, "c": 7.505, "beta": 108.17}, "sites": [["Li", "2a", 0, 0, 0], ["Tl", "2d", 0, 0.5, 0.5], ["Tl", "4h", 0, 0.1622, 0.5], ["Sb", "4g", 0, 0.3338, 0], ["Se", "4i", 0.261, 0, 0.7902], ["Se", "8j", 0.2421, 0.167, 0.2227]], "relaxed_in": "r²SCAN+rVV10", "starting_structure": "a calculated one from the Alexandria database"}, "ground_state": {"method": "r²SCAN+rVV10", "program": "dft", "energy_above_hull_meV_per_atom": 26, "magnetic_order": "none"}, "notes_on_the_results": {"notes": ["The free electrons' plasma energy is 2.73 eV (3.0 at 20° from c, 2.9 at 38° from a and 2.3 along b). The plasmon is given for light polarised in the direction in which the crystal conducts best. That polarisation's ε₁ first rises through zero at 1.07 eV, but with an ε₂ of 5.5 that is too damped to count as a plasmon. The lowest zero that is sharp, or has little loss, is the plasmon at 14.95 eV.", "Up to 8 eV, the mean ε₂ of the transitions between bands has a local peak of 21 at 2.4 eV. For light polarised in the direction in which the crystal conducts best, the ε₂ of the transitions between bands is already over 1 at 0.3 eV, the lowest energy that is looked at, so no onset is given. A clear window, in which it stays under 1 just above the plasmon, is looked for only where the plasmon lies under 5 eV.", "At 633 nm, depending on the polarisation, the reflectance runs from 43 to 47%, a contrast of 4 points.", "Between 0.5 and 5 eV, a small sphere of it in water absorbs with its most prominent peak at 0.96 eV, where its cross-section for each volume is 14 μm² per μm³ and ε is −2.4 + 4.8i for the polarisation that absorbs most. By 5 eV that cross-section has risen further, to 108. The sphere's plasmon needs ε₁ near −3.5 and a small ε₂.", "From 3.04 eV to 3.44 eV, ε₁ is negative for one polarisation and positive for another, and that is the widest of several such stretches. But to count as hyperbolic it has to be larger in size than ε₂ in both, and no such range is 0.05 eV wide. Within that stretch it comes nearest at 3.15 eV, where ε is −2.0 + 20i nearly perpendicular to the ab plane and 1.5 + 16i at 4° from a."]}, "run_times": {"this_property": ["r²SCAN+rVV10 single point with independent-particle optics (12 atoms, 192 k-points, 171 bands, k·p interpolation between the k-points): 2.1 min on 16 vCPUs (Intel Xeon)."]}}